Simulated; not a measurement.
{"formula": "LaRh2Zn4", "space_group": "P4_2/mnm", "property": "plasma frequency and Fermi velocity", "method": {"name": "r²SCAN", "program": "The DFT code and BoltzTraP2 26.3.1", "known_error": "In our tests on 28 metals, its plasma frequencies missed the measured ones by 13% in the median and were mostly too high, most of all in the magnets Fe and FeSn, at 1.7 and 2.6 times the measured."}, "notes": ["BoltzTraP2 interpolated the bands from 588 irreducible k-points. The sums over the Fermi surface are at 300 K, without spin–orbit coupling. The plasma frequency is Drude's, unscreened. All electrons are taken to have one mean free path λ, which isn't calculated. Correlations that make electrons heavier are left out."], "values": {"plasma_frequency_eV": 4.69, "rms_fermi_velocity_1e5_m_per_s": 6.45, "resistivity_times_mean_free_path_1e-16_ohm_m2": 15.1, "lowest_plasma_frequency_eV": 4.22, "highest_plasma_frequency_eV": 5.52, "resistivity_times_mean_free_path_along_best_axis_1e-16_ohm_m2": 11.2, "resistivity_times_mean_free_path_along_worst_axis_1e-16_ohm_m2": 18.4}, "structure": {"cell": {"a": 7.672, "c": 4.034}, "sites": [["La", "2a", 0, 0, 0], ["Rh", "4f", 0.2884, 0.2884, 0], ["Zn", "8i", 0.1468, 0.5929, 0]], "relaxed_in": "r²SCAN", "starting_structure": "a calculated one from the Alexandria database"}, "ground_state": {"method": "r²SCAN", "program": "dft", "energy_above_hull_meV_per_atom": 40, "magnetic_order": "none"}, "notes_on_the_results": {"notes": ["The plasma frequency is 4.22 eV in the ab plane and 5.52 along c, with a root mean square of 4.69. On their own k-mesh, these sums have 0.34 states per eV and atom at the Fermi level.", "The resistivity times λ is 18.4 × 10⁻¹⁶ Ω m² in the ab plane and 11.2 along c, with a harmonic mean of 15.1."]}, "run_times": {"this_property": ["r²SCAN single point with band energies (14 atoms, 180 k-points, bands at 42 k-points): 13 s on 4 vCPUs (AMD EPYC).", "r²SCAN single point with band energies, 6 runs (14 atoms, 180 k-points): from 11 s (bands at 236 k-points) to 33 s (bands at 320 k-points) on 16 vCPUs, summing to 2.0 min.", "BoltzTraP2, band interpolation and Boltzmann transport, 4 runs (14 atoms): from 5 s (7 bands, 42 irreducible k-points) to 8 s (8 bands, 588 irreducible k-points) on 4 vCPUs (AMD EPYC), summing to 26 s.", "Together these used 35 vCPU-minutes."]}}